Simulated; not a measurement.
{"formula": "CuGaS2", "space_group": "I-42d", "property": "how the gap and the moments change with volume and pressure", "method": {"name": "a calculation under pressure, starting from the crystal as relaxed in r²SCAN+D4", "program": "our DFT code", "run_in": "r²SCAN+D4", "as_run": ["Our DFT code calculated the response to pressure, in r²SCAN+D4."], "in_general": "The crystal is held at 2% less and more volume, or 1% if its gap is narrow, with its shape and atoms relaxed, in the ground state's own method and magnetic order. The gap is that method's own, and not a hybrid's. No slope counts where the two sides differ widely, as when another band edge or spin state takes over. Our DFT code or VASP gives each cell's forces, stress, moments and levels. Our DFT code relaxes the atoms, and our own scripts do so for VASP, whose stress they correct for its cutoff. They also choose the cells and take differences."}, "notes": ["Our DFT code calculated the response to pressure, in r²SCAN+D4."], "values": {"gap's_slope_with_the_logarithm_of_the_volume_in_eV": -5.52, "gap's_slope_with_pressure_in_meV_per_GPa": 61.9, "least_direct_gap's_slope_with_the_logarithm_of_the_volume_in_eV": -5.52, "growth_of_the_moments_for_1%_more_volume_in_%": null, "bulk_modulus_under_hydrostatic_pressure_in_GPa": 89}, "structure": {"cell": {"a": 5.296, "c": 10.466}, "sites": [["Cu", "4a", 0, 0, 0], ["Ga", "4b", 0, 0, 0.5], ["S", "8d", 0.2497, 0.25, 0.125]], "relaxed_in": "r²SCAN+D4", "starting_structure": "a measured one from the Crystallography Open Database"}, "notes_on_the_results": {"notes": ["Under pressure: with 2% less and more volume (steps of 0.02 in ln V), and the shape and atoms relaxed, the pressure changes by +1.87 and −1.70 GPa, which is a bulk modulus of 89.2 GPa. Each 1% of volume changes a by 0.34% and c by 0.31%.", "The r²SCAN+D4 gap changes by +111 meV when squeezed and by −109 meV when stretched, so dE/d ln V is −5.52 eV and dE/dP is 61.9 meV per GPa.", "The gap stays direct, so the least direct gap has the same slope."]}, "run_times": {"this_calculation": ["Our DFT code, r²SCAN+D4 relaxation in a fixed cell, 5 runs (8 atoms, 245 k-points): from 12 s (1 step) to 81 s (3 steps) on 4 vCPUs (Intel Xeon), summing to 3.1 min.", "Our DFT code, r²SCAN+D4 single point with band energies, 3 runs (8 atoms, 75 k-points, bands at 40 k-points): 12 to 13 s each on 4 vCPUs (Intel Xeon), summing to 38 s.", "Together these used 15 vCPU-minutes."]}}